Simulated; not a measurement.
{"formula": "Ba2LuUO6", "space_group": "Fm-3m", "property": "refractive index and optical absorption", "method": {"name": "r²SCAN+U by independent particles, moved to HSE06's gap, without excitons, local fields, phonons or spin–orbit coupling", "program": "dft", "known_error": "We have no test on magnets, and in our tests on 54 other crystals with direct gaps over 1.2 eV, it missed the refractive index measured below the gap by 3% on average."}, "notes": ["In a magnet one shift for all transitions is crude, and those within an ion's own shell, which colour many such crystals, are missing. With uranium, spin–orbit coupling could lower the edge by anything from almost nothing to about 1.2 eV, and no value from this spectrum is corrected for that. If p, d or f levels of uranium form a band edge, spin–orbit coupling mixes them, which can brighten a weak or forbidden transition, though not one that parity forbids. r²SCAN+U misplaces the f levels of uranium, so the transitions from or to them are unreliable.", "Spin–orbit coupling, which is left out, splits a partly filled f shell, and may change the gap and this spectrum markedly.", "r²SCAN puts lutetium's filled 4f level too high, so it may form the valence top here or mix into it, where a real crystal's doesn't.", "The onsets share the error of HSE06's gap. We have no test on such magnets, and in our tests on four magnetic dioxides of actinides HSE06 missed the measured gap by 0.3 eV on average.", "The remaining notes are on the crystal's structure and ground state.", "The ground state's moments on uranium are the spins alone, without the orbital moments that spin–orbit coupling brings. The real moments on uranium, and their order, may be quite different, or they may vanish.", "In our tests on UO₂, CeO₂ and CeF₃, the gap in r²SCAN+U was about 1 to 3 eV too narrow (against the measured gaps in Chen and Kaltsoyannis, J. Phys. Chem. C 126, 11426, 2022; Lukens et al., Chemical Science, 2023; and Itoh et al., Journal of Luminescence, 2009).", "With spin–orbit coupling a gap in r²SCAN+U is usually too narrow, so it needn't be nearer the real one than the gap without.", "r²SCAN+U can choose the wrong magnetic order, or give one to a crystal that really has none."], "structure": {"cell": {"a": 8.672}, "sites": [["Ba", "8c", 0.25, 0.25, 0.25], ["Lu", "4a", 0, 0, 0], ["U", "4b", 0.5, 0.5, 0.5], ["O", "24e", 0.2526, 0, 0]], "relaxed_in": "r²SCAN+U (U = 1 eV on uranium)", "starting_structure": "a calculated one from the Materials Project"}, "values": {"refractive_index_at_long_wavelengths": 2.0, "electronic_permittivity": 4.0, "refractive_index_at_589_nm": 2.04, "abbe_number": 37, "onset_of_direct_absorption_at_1_per_μm_eV": 5.34, "onset_above_band_gap_eV": 1.24, "onset_of_direct_absorption_at_10_per_μm_eV": 5.56, "direct_absorption_at_589_nm_per_μm": 0, "efficiency_of_an_ideal_solar_cell_0.5_μm_thick_by_direct_absorption_percent": 0.0}, "ground_state": {"method": "r²SCAN+U", "program": "dft", "energy_above_hull_meV_per_atom": 16, "magnetic_order": "antiferromagnetic"}, "notes_on_the_results": {"notes": ["Every transition is moved up by 1.21 eV, which makes the least direct gap 4.11 eV, as in HSE06. That is also its band gap, to within 0.02 eV.", "The transition across r²SCAN+U's least direct gap is forbidden or nearly so: its Kane energy 2|p|²/m is under 0.01 eV. The first transition at that point whose mean Kane energy is 1 eV or more lies 1.77 eV higher.", "Direct absorption that is under 1 per μm, but can still matter in a thick piece, begins at the least direct gap of 4.11 eV.", "The polarisations' onsets lie close together: their spread, from where one reaches 1 per μm to where all do, is 0.01 eV.", "Up to 11 eV, the mean ε₂, smoothed by 0.1 eV, has peaks of 3.7 at 6.2 eV, 7.5 at 8.7 eV and 4.0 at 10.7 eV.", "The remaining notes are on the crystal's structure and ground state.", "The crystal lies 16 meV per atom above another structure of this formula, one from our own calculations in space group P2_1/c."]}, "run_times": {"this_property": ["HSE06 single point with band energies, 2 runs (20 atoms, 25 k-points, bands at 4 k-points, spin-polarised): 3.1 to 4.5 min each on 16 vCPUs (AMD EPYC).", "PBEsol+U single point, 2 runs (20 atoms, 16 k-points, spin-polarised): 13 to 15 s each on 4 vCPUs (Intel Xeon).", "PBEsol+U search for the lowest filling of the orbitals (20 atoms, 16 k-points, spin-polarised, light settings): 43 s on 4 vCPUs (Intel Xeon).", "r²SCAN+U single point with independent-particle optics, 2 runs (20 atoms, 108 k-points, spin-polarised): 27 s (1 k-point for the optics, 88 empty bands) and 10 min (121 empty bands, k·p interpolation between the k-points) on 16 vCPUs (AMD EPYC).", "Together these used 5.0 vCPU-hours."]}}